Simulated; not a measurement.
{"formula": "MnH2C6O4S", "space_group": "C2/c", "property": "electronic permittivity and Born charges", "method": {"name": "HSE06 perturbation theory, with the ions held, on the structure from r²SCAN+rVV10, in its magnetic order and averaged over that order's domains", "program": "dft", "known_error": "In our tests of HSE06 on 15 magnetic insulators, beside four in which it gave no value or didn't finish, the electronic permittivity was typically 6% from the measured one, and no crystal's mean error was much over 10%, except in two compounds of Eu, whose values were 20 and 51% too high, but no tested crystal was molecular or hydrogen-bonded or was made of layers or chains."}, "notes": ["The indices and the reflectance, at normal incidence, hold well below the gap and above the vibrations, and the polarisability is by Clausius and Mossotti's relation. A single permittivity is a mean over directions, and the single index and the reflectance follow from the mean electronic permittivity. The principal indices are listed lowest first, and the birefringence is their spread.", "Tensors have x along a and y in the plane of a and b, and a Born tensor is that of the atom at its site's listed position, with a row for each direction of the field. An element's sites are numbered in the structure's order.", "The structure's stability wasn't tested in HSE06.", "The remaining notes are on the crystal's structure and ground state.", "Without a U, the gap in r²SCAN+rVV10 of a compound with moments on an open d shell can be several times too narrow.", "r²SCAN+rVV10 can choose the wrong magnetic order, or give one to a crystal that really has none."], "values": {"electronic_permittivity": 3.0, "refractive_index": 1.73, "principal_refractive_indices": [1.528, 1.78, 1.872], "birefringence": 0.344, "reflectance_below_the_gap": 0.072, "electronic_polarisability_Å3_per_formula_unit": 16.2, "electronic_permittivity_tensor": [[2.9, 0, -0.39], [0, 3.51, 0], [-0.39, 0, 2.61]], "born_charges_e": [{"site": "Mn", "mean": 2.54, "tensor": [[2.6, 0, -0.24], [0, 2.47, 0], [-0.05, 0, 2.55]]}, {"site": "H", "mean": 0.16, "tensor": [[0.14, 0.01, 0.08], [-0.07, 0.17, -0.02], [0.1, -0.03, 0.17]]}, {"site": "C1", "mean": -0.35, "tensor": [[-0.07, 0.26, 0.08], [0.23, -0.93, -0.16], [0.06, -0.38, -0.05]]}, {"site": "C2", "mean": 0.0, "tensor": [[-0.16, -0.28, -0.06], [-0.24, 0.37, 0.33], [-0.08, 0.26, -0.2]]}, {"site": "C3", "mean": 2.12, "tensor": [[2.68, 0.66, -0.79], [0.25, 2.61, 0.77], [-0.79, 0.68, 1.07]]}, {"site": "O1", "mean": -1.66, "tensor": [[-1.58, 0.9, -0.09], [0.65, -2.3, 0.15], [-0.05, 0.09, -1.09]]}, {"site": "O2", "mean": -1.51, "tensor": [[-2.32, 0.19, 0.86], [0.07, -1.03, -0.32], [0.72, -0.35, -1.16]]}, {"site": "S", "mean": -0.06, "tensor": [[0.02, 0, 0.1], [0, -0.21, 0], [0.12, 0, -0.01]]}]}, "structure": {"cell": {"a": 4.562, "b": 26.264, "c": 6.033, "beta": 110.16}, "sites": [["Mn", "4e", 0, 0.2228, 0.25], ["H", "8f", 0.2246, 0.4277, 0.9668], ["C", "8f", 0.071, 0.369, 0.1611], ["C", "8f", 0.1227, 0.4173, 0.0976], ["C", "8f", 0.1399, 0.3248, 0.0345], ["O", "8f", 0.0236, 0.2842, 0.4881], ["O", "8f", 0.1518, 0.1696, 0.0547], ["S", "4e", 0, 0.4624, 0.25]], "relaxed_in": "r²SCAN+rVV10", "starting_structure": "a measured one from the Crystallography Open Database"}, "ground_state": {"method": "r²SCAN+rVV10", "program": "dft", "energy_above_hull_meV_per_atom": 200, "magnetic_order": "antiferromagnetic"}, "notes_on_the_results": {"notes": ["Light that passes straight through the layers has indices of 1.528 and 1.780, which differ by 0.252."]}, "run_times": {"this_property": ["HSE06 single point (56 atoms, 6 k-points, spin-polarised): 82 s on 16 vCPUs (AMD EPYC).", "HSE06 DFPT permittivity and Born charges with their ground state (56 atoms, 6 k-points, further k-points of its own for the field's response, spin-polarised): 9.8 min on 32 vCPUs (AMD EPYC).", "Together these used 5.6 vCPU-hours."]}}